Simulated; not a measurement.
{"material": "amorphous SiO₂/largely crystalline HfO₂ with an oxide layer of 75% Ge and 25% Pr", "family": "dipole layers between amorphous silica and largely crystalline hafnia", "design": {"dopant": "Ge", "codopant": "Pr", "share": 25}, "added_cations_1e14_per_cm2": {"Ge": 5.44, "Pr": 1.81}, "method": "Learned potentials made this structure. NEP89 quenched the two films, and PET-MAD relaxed them, and then, with every mass set to 25 u, melted the middle of the stack at 5000 K, held it at 3200 K for 4.5 ps, cooled it to 1400 K in 9 ps and then to 100 K, and relaxed it. r²SCAN in our DFT code at 500 eV (PAW, Γ point, dipole correction) then relaxed it for up to 12 steps, towards 0.12 eV/Å. Atoms tagged 0 stayed where the potentials put them, and those tagged 2 moved as one body. The undoped stacks' and crystalline oxides' values were calculated beforehand in our DFT code, with the same PAW files. A threshold shift is the vacuum step of a blank, which is the same stack with a layer of HfO₂, less this stack's. The learned potential is poor for open 4f shells, so it melted La in place of Pr, and only the DFT relaxation tells the two apart. There Pr is trivalent, with its 4f electrons held in the core, so their levels are left out of the gap.", "check_against_measurements": "This method missed its check: for six elements, differences between mean shifts were 0.32 V off, where 0.25 was allowed and predicting no change gives 0.44. That supports a large change's direction, and not its size. The other quantities are unchecked. No measured shift was compared for Ge. No measured shift was compared for Pr.", "limits": "There is no silicon channel, gate metal or fixed charge, and the layer was put at the interface by hand. The potentials have no explicit long-range electrostatics. PET-MAD's energies favour large dipoles more than r²SCAN's do, so it probably exaggerates differences between layers. The slab's free faces can set its gap. The melt's height is fixed by an assumed volume for each oxide, which the added thickness mostly repeats.", "note": "This is one small glass. Its step scatters from glass to glass by 0.6 to 1.2 V, depending on the layer, so only the mean of many is a prediction. A state's shares are as our DFT code divides it among the atoms, and another division would give other shares.", "caution": "Some of these results are doubtful; see the notes after them.", "zero_of_the_shifts": "The blank only adds HfO₂ to HfO₂, which should shift nothing, yet its vacuum step lies 0.26 ± 0.05 V from that of the stack with no layer, for an unknown cause. So the zero of these shifts is unsure by about that much, and those from the blank were mostly more negative than the measured ones. This layer's mean shift is negative from the blank and positive from the stack with no layer, so the calculation doesn't show which way it moves a threshold.", "threshold_shift_of_all_cells_V": {"mean": -0.194, "standard_error": 0.071, "cells": 126, "mean_from_the_stack_with_no_layer": 0.079}, "r2SCAN": {"vacuum_step_hafnia_less_silica_eV": -0.803, "slab_gap_eV": 4.07, "highest_filled_state_shares": {"O": 0.95, "Si": 0.0, "Hf": 0.05, "Ge": 0.0, "Pr": 0.0}, "lowest_empty_state_shares": {"O": 0.62, "Si": 0.03, "Hf": 0.09, "Ge": 0.24, "Pr": 0.02}, "threshold_shift_V": -0.842, "largest_force_left_eV_per_angstrom": 0.115, "dopants": {"Ge": {"effective_coordination_number": 4.13, "oxygen_bond_angstrom": 1.766, "share_of_its_oxygens_on_Si": 0.24, "share_of_its_oxygens_on_Hf": 0.67}, "Pr": {"effective_coordination_number": 6.47, "oxygen_bond_angstrom": 2.479, "share_of_its_oxygens_on_Si": 0.08, "share_of_its_oxygens_on_Hf": 1.0}}, "Si_O_Si_bridges": 45, "oxygens_on_one_Si": 6, "O_O_bonds": 0}, "structure_from_the_learned_potentials": {"cell_angstrom": [10.5, 10.5, 29.0], "elements": "O O O O O O Si Si Si O O O Si O Si Si Si Si O O O O O Si O O O Si O O Si O O O Si O O O Si O O Si O O O O O Si Si O Si O O O O O Si O O Si O Si O Si Si Si O O Si O O O O Hf Hf O Hf Hf O O Hf O O O Hf O O O O O O O Hf O Hf O O O O O Hf Hf O O O Hf Hf Hf O Hf O Hf O O O Hf O Hf O O O O O Hf O O O O O Hf O O Hf O Hf O O O Hf O O Hf Hf O O O O Ge O Ge Ge O O O O Pr Ge O O O Pr O O O O Ge Ge", "tags": "11001100000011010001100001110101101101101100000100001011100001010101011112222112122221212122212121222122211211112112121221211112221211111111221211111111111111111111111", "positions_angstrom": [[0.712, 5.887, 11.677], [2.334, 8.198, 14.417], [2.245, 6.961, 5.908], [9.739, 0.756, 5.121], [0.735, 1.095, 10.997], [7.045, 10.33, 10.137], [4.377, 3.445, 6.689], [8.325, 4.834, 6.469], [2.793, 5.748, 6.836], [3.972, 4.904, 6.057], [1.731, 2.239, 8.759], [9.006, 8.667, 5.449], [6.147, 9.582, 13.543], [5.329, 9.57, 14.932], [6.05, 4.673, 8.697], [7.671, 0.521, 11.462], [5.438, 9.182, 6.525], [8.047, 7.608, 6.246], [8.058, 1.578, 6.892], [1.572, 3.485, 11.067], [3.824, 7.925, 10.428], [2.16, 9.079, 7.658], [0.265, 2.458, 6.698], [9.608, 6.411, 8.48], [4.755, 3.789, 8.249], [7.169, 3.98, 9.696], [0.731, 9.278, 12.454], [0.124, 10.113, 11.204], [3.973, 8.956, 5.85], [9.793, 3.001, 9.786], [6.451, 1.424, 6.77], [7.876, 2.1, 11.32], [1.626, 0.156, 14.542], [10.213, 9.863, 7.328], [9.614, 5.899, 11.515], [9.073, 10.241, 11.631], [1.187, 9.284, 5.251], [5.469, 5.975, 9.475], [1.998, 4.903, 11.678], [9.506, 5.06, 7.582], [9.256, 6.158, 9.982], [1.965, 9.482, 13.488], [5.422, 9.258, 8.168], [1.712, 4.614, 7.308], [3.032, 2.526, 6.575], [6.487, 8.022, 6.119], [5.645, 2.652, 6.057], [3.926, 6.486, 9.68], [9.346, 2.083, 6.032], [3.34, 6.514, 8.148], [2.411, 8.58, 6.122], [6.914, 4.845, 7.316], [7.423, 8.771, 14.193], [8.411, 7.38, 7.855], [0.434, 9.36, 9.814], [6.761, 0.392, 12.812], [0.811, 2.445, 10.117], [0.404, 7.352, 8.252], [8.251, 6.157, 5.532], [1.647, 2.975, 7.33], [6.047, 0.08, 5.966], [4.224, 9.191, 11.36], [5.942, 1.275, 8.302], [8.408, 3.424, 10.592], [10.173, 9.781, 5.707], [5.714, 10.458, 9.224], [8.738, 3.546, 5.548], [4.522, 10.424, 10.33], [0.667, 8.96, 8.272], [3.159, 5.486, 10.714], [3.172, 9.777, 12.44], [2.408, 4.711, 13.25], [7.82, 6.437, 19.226], [2.113, 4.471, 22.347], [9.11, 4.464, 22.353], [0.361, 0.329, 22.055], [0.367, 7.054, 23.448], [9.188, 5.04, 18.38], [5.554, 1.744, 19.623], [7.364, 5.58, 22.068], [7.973, 2.279, 16.202], [7.364, 0.331, 22.062], [5.616, 5.91, 23.879], [0.346, 3.051, 21.864], [3.863, 1.801, 23.448], [0.164, 6.54, 18.655], [2.111, 0.661, 23.865], [4.063, 4.677, 18.244], [5.61, 3.099, 23.832], [3.749, 2.135, 17.66], [2.122, 8.354, 23.811], [3.88, 8.303, 21.859], [0.358, 1.802, 23.447], [5.988, 2.026, 15.883], [3.871, 7.056, 23.447], [10.027, 8.304, 14.875], [9.117, 8.351, 23.825], [1.033, 1.292, 17.022], [2.117, 5.914, 23.871], [2.105, 3.101, 23.814], [5.617, 9.716, 22.343], [0.472, 8.319, 19.692], [9.113, 0.656, 23.873], [3.866, 0.331, 22.053], [5.621, 8.352, 23.823], [7.461, 2.427, 19.708], [7.241, 8.354, 19.593], [5.616, 4.465, 22.356], [5.648, 9.582, 20.128], [2.102, 5.383, 18.4], [5.352, 7.193, 19.598], [6.222, 7.647, 15.924], [5.608, 0.656, 23.87], [2.248, 4.286, 20.195], [2.029, 9.47, 20.293], [7.36, 1.802, 23.455], [9.291, 1.585, 19.879], [9.112, 9.715, 22.346], [9.282, 3.817, 16.63], [9.12, 5.909, 23.877], [3.871, 3.052, 21.866], [2.107, 1.709, 19.608], [3.868, 5.578, 22.063], [3.994, 3.007, 19.667], [7.591, 1.318, 17.926], [2.001, 6.783, 16.634], [6.166, 5.84, 16.831], [9.104, 3.099, 23.83], [7.359, 3.049, 21.87], [2.115, 9.72, 22.339], [9.098, 9.055, 20.115], [0.363, 5.577, 22.062], [3.807, 8.586, 19.664], [0.547, 4.039, 18.344], [0.33, 2.738, 19.879], [9.203, 4.167, 20.235], [0.333, 9.042, 17.834], [7.768, 6.424, 14.61], [5.993, 5.522, 18.807], [5.57, 4.23, 20.294], [0.361, 8.302, 21.862], [7.369, 7.056, 23.454], [0.138, 7.576, 16.611], [7.37, 8.3, 21.864], [7.453, 3.901, 14.957], [2.449, 4.336, 15.992], [8.862, 4.479, 11.776], [8.738, 5.047, 15.352], [7.355, 3.926, 18.346], [8.769, 7.692, 13.886], [2.435, 1.005, 18.01], [9.296, 1.043, 15.346], [3.338, 10.026, 18.174], [4.409, 8.121, 16.901], [9.031, 7.199, 12.269], [5.533, 0.326, 17.382], [1.352, 4.3, 14.648], [6.954, 8.652, 17.544], [10.381, 5.337, 14.584], [0.76, 2.695, 14.36], [4.861, 4.116, 15.779], [4.598, 6.531, 14.89], [9.053, 6.314, 16.712], [2.474, 7.094, 19.404], [5.48, 8.745, 12.306], [3.341, 7.473, 15.658], [0.516, 1.261, 15.323]]}, "structure_after_r2SCAN": {"cell_angstrom": [10.5, 10.5, 29.0], "elements": "O O O O O O Si Si Si O O O Si O Si Si Si Si O O O O O Si O O O Si O O Si O O O Si O O O Si O O Si O O O O O Si Si O Si O O O O O Si O O Si O Si O Si Si Si O O Si O O O O Hf Hf O Hf Hf O O Hf O O O Hf O O O O O O O Hf O Hf O O O O O Hf Hf O O O Hf Hf Hf O Hf O Hf O O O Hf O Hf O O O O O Hf O O O O O Hf O O Hf O Hf O O O Hf O O Hf Hf O O O O Ge O Ge Ge O O O O Pr Ge O O O Pr O O O O Ge Ge", "tags": "11001100000011010001100001110101101101101100000100001011100001010101011112222112122221212122212121222122211211112112121221211112221211111111221211111111111111111111111", "positions_angstrom": [[0.798, 5.863, 11.63], [2.446, 8.013, 14.218], [2.245, 6.961, 5.908], [9.739, 0.756, 5.121], [0.754, 1.08, 10.99], [7.094, 10.322, 10.107], [4.377, 3.445, 6.689], [8.325, 4.834, 6.469], [2.793, 5.748, 6.836], [3.972, 4.904, 6.057], [1.731, 2.239, 8.759], [9.006, 8.667, 5.449], [6.164, 9.439, 13.449], [5.323, 9.316, 14.814], [6.05, 4.673, 8.697], [7.69, 0.493, 11.461], [5.438, 9.182, 6.525], [8.047, 7.608, 6.246], [8.058, 1.578, 6.892], [1.575, 3.472, 11.026], [3.79, 7.924, 10.368], [2.16, 9.079, 7.658], [0.265, 2.458, 6.698], [9.608, 6.411, 8.48], [4.755, 3.789, 8.249], [7.161, 3.971, 9.711], [0.798, 9.252, 12.406], [0.142, 10.104, 11.202], [3.973, 8.956, 5.85], [9.776, 2.954, 9.776], [6.451, 1.424, 6.77], [7.854, 2.082, 11.331], [1.764, -0.046, 14.567], [10.213, 9.863, 7.328], [9.7, 5.839, 11.47], [9.098, 10.233, 11.65], [1.187, 9.284, 5.251], [5.495, 5.994, 9.45], [2.069, 4.86, 11.638], [9.506, 5.06, 7.582], [9.297, 6.016, 9.943], [2.054, 9.369, 13.421], [5.422, 9.258, 8.168], [1.712, 4.614, 7.308], [3.032, 2.526, 6.575], [6.487, 8.022, 6.119], [5.645, 2.652, 6.057], [3.948, 6.479, 9.66], [9.346, 2.083, 6.032], [3.34, 6.514, 8.148], [2.411, 8.58, 6.122], [6.914, 4.845, 7.316], [7.454, 8.62, 14.048], [8.411, 7.38, 7.855], [0.423, 9.363, 9.801], [6.752, 0.299, 12.784], [0.802, 2.424, 10.107], [0.404, 7.352, 8.252], [8.251, 6.157, 5.532], [1.647, 2.975, 7.33], [6.047, 0.08, 5.966], [4.257, 9.162, 11.296], [5.942, 1.275, 8.302], [8.408, 3.401, 10.598], [10.173, 9.781, 5.707], [5.75, 10.453, 9.216], [8.738, 3.546, 5.548], [4.56, 10.426, 10.313], [0.667, 8.96, 8.272], [3.231, 5.443, 10.685], [3.245, 9.761, 12.395], [2.522, 4.592, 13.182], [8.004, 5.942, 18.853], [2.313, 3.933, 21.924], [9.31, 3.927, 21.93], [0.562, -0.209, 21.632], [0.567, 6.516, 23.026], [9.385, 4.608, 17.984], [5.713, 1.252, 19.197], [7.565, 5.042, 21.645], [8.014, 2.064, 15.975], [7.565, -0.207, 21.639], [5.816, 5.373, 23.456], [0.546, 2.513, 21.441], [4.063, 1.263, 23.025], [0.347, 6.083, 18.224], [2.312, 0.123, 23.442], [4.292, 4.201, 17.839], [5.81, 2.561, 23.41], [3.813, 1.688, 17.3], [2.322, 7.816, 23.388], [4.081, 7.765, 21.437], [0.558, 1.265, 23.024], [6.066, 1.75, 15.607], [4.072, 6.518, 23.025], [10.097, 8.168, 14.683], [9.317, 7.814, 23.402], [1.017, 0.994, 16.924], [2.318, 5.376, 23.448], [2.305, 2.563, 23.391], [5.817, 9.178, 21.921], [0.698, 7.814, 19.314], [9.313, 0.118, 23.45], [4.066, -0.207, 21.63], [5.822, 7.815, 23.4], [7.625, 1.973, 19.31], [7.435, 7.868, 19.22], [5.816, 3.927, 21.933], [5.821, 9.087, 19.689], [2.276, 4.868, 17.958], [5.56, 6.675, 19.257], [6.354, 7.261, 15.652], [5.808, 0.118, 23.448], [2.466, 3.795, 19.758], [2.262, 8.95, 19.87], [7.561, 1.264, 23.032], [9.424, 1.073, 19.523], [9.312, 9.177, 21.923], [9.513, 3.528, 16.163], [9.32, 5.371, 23.454], [4.071, 2.514, 21.444], [2.291, 1.198, 19.332], [4.069, 5.04, 21.64], [4.162, 2.522, 19.264], [7.758, 0.855, 17.556], [2.128, 6.431, 16.253], [6.314, 5.44, 16.462], [9.304, 2.561, 23.408], [7.559, 2.511, 21.447], [2.315, 9.182, 21.917], [9.301, 8.542, 19.725], [0.563, 5.039, 21.639], [4.006, 8.065, 19.152], [0.689, 3.579, 17.995], [0.474, 2.191, 19.451], [9.32, 3.631, 19.798], [0.544, 8.633, 17.508], [7.869, 6.23, 14.267], [6.187, 5.041, 18.43], [5.839, 3.679, 19.864], [0.561, 7.764, 21.44], [7.569, 6.518, 23.032], [0.265, 7.208, 16.274], [7.571, 7.762, 21.442], [7.49, 3.686, 14.664], [2.497, 4.007, 15.873], [8.923, 4.438, 11.784], [8.806, 4.806, 15.007], [7.557, 3.418, 17.811], [8.828, 7.611, 13.701], [2.528, 0.542, 17.696], [9.363, 0.861, 15.061], [3.445, 9.581, 17.722], [4.549, 7.641, 16.773], [9.132, 7.22, 12.073], [5.664, -0.059, 17.067], [1.418, 4.072, 14.501], [7.107, 8.268, 17.21], [10.493, 5.151, 14.309], [0.95, 2.439, 14.163], [4.955, 3.786, 15.43], [4.71, 6.312, 14.586], [9.108, 6.008, 16.393], [2.654, 6.59, 18.972], [5.528, 8.646, 12.174], [3.472, 7.222, 15.413], [0.564, 1.071, 15.194]]}, "notes_on_the_results": {"known_limit": "Where our DFT code holds a lanthanide's 4f shell in the core, it uses pslibrary's PAW files with an added f projector. That projector was set by agreement with VASP, so a repeat in VASP isn't wholly independent. "}, "run_times": ["melt and quench of 2 cells with the learned potential PET-MAD, 64 runs (167 atoms): 2,354 to 7,652 s each on 4 vCPUs (AMD EPYC, Intel Xeon).", "r²SCAN relaxation in our DFT code, 128 runs (167 atoms): 115 to 1,089 s each on 16 vCPUs (AMD EPYC, Intel Xeon).", "HSE06 single point in our DFT code, 4 runs (167 atoms): 449 to 905 s each on 16 vCPUs (AMD EPYC, Intel Xeon)."]}